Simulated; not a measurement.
{"formula": "YNb4N6", "space_group": "Cmcm", "property": "orbital make-up of the electronic states", "method": {"name": "r²SCAN, with Löwdin's projections of the states", "program": "our DFT code", "known_error": "In our tests on 61 crystals, our DFT code and VASP agreed within 0.05 eV on a centre and 1 point on a share nine times in ten, but another choice of orbitals often changes a share by 10 to 60% of itself, and typically moves a centre by 0.1 eV, or by 0.3 for an early metal's d and 0.7 for a metal's p."}, "notes": ["Our DFT code projects the states on free atoms' orbitals, made orthogonal by Löwdin's method, and our own script averages over energy, so counts and shares are approximate.", "A shell's centre is the mean energy of the middle 80% of its filled states, over all its element's atoms, and its marks are the means around their 10% and 90% points. Its count includes its share of the bonds, so a formally empty shell has one too.", "What a shell has below the lowest energy that is counted, as in the 2s bands of N, O and F, is left out, so its count can be short.", "Energies are from the Fermi level, and states are counted down to −12 eV. A shell may have gaps between its marks, so its centre is a mean and needn't be a level. Weight in a distant band can pull a mark far out, and the centre too.", "Densities of states are of both spins, and are converged to about 5%, except beside narrow peaks and in dips. Those at the Fermi level are averaged over about 0.1 eV, so beside a steep edge they take in its tail.", "The rest of the states lies in shells that aren't named, such as most elements' outer s, or in no orbital, as between the atoms. Most metals' empty p shells aren't projected on, so their neighbours' counts and shares take in part of that weight.", "The d shell of Y is wide enough to take in part of the neighbours' states, so its weight in the filled states and at the Fermi level can be too high."], "structure": {"cell": {"a": 3.12, "b": 10.215, "c": 15.671}, "sites": [["Y", "4c", 0, 0.1543, 0.25], ["Nb", "8f", 0, 0.1015, 0.6314], ["Nb", "8f", 0, 0.3521, 0.5417], ["N", "4a", 0, 0, 0], ["N", "4c", 0, 0.8295, 0.25], ["N", "8f", 0, 0.2664, 0.0937], ["N", "8f", 0, 0.4625, 0.6582]], "relaxed_in": "r²SCAN", "starting_structure": "a calculated one from the Alexandria database"}, "values": {"filled_shells": {"Y 4d": {"electrons_per_atom": 1.4, "centre_eV": -4.4, "lower_mark_eV": -6.4, "upper_mark_eV": -2.4}, "Nb 4d": {"electrons_per_atom": 3.2, "centre_eV": -4.4, "lower_mark_eV": -6.9, "upper_mark_eV": -0.7}, "N 2p": {"electrons_per_atom": 4.1, "centre_eV": -4.74, "lower_mark_eV": -6.8, "upper_mark_eV": -2.4}}, "states_at_the_fermi_level_per_eV_per_atom": 0.2, "mean_states_per_eV_per_atom_in_ranges_from_the_fermi_level": {"−1.5 to 0 eV": 0.26, "−0.3 to 0 eV": 0.22, "0 to 0.3 eV": 0.23, "0 to 1.5 eV": 0.36}, "shares_at_the_fermi_level_percent": {"Nb 4d": 79, "N 2p": 17, "Y 4d": 1, "the rest": 3}, "states_at_the_fermi_level_per_eV_per_atom_of_its_element": {"Y 4d": 0.025, "Nb 4d": 0.44, "N 2p": 0.064}}, "ground_state": {"method": "r²SCAN", "program": "our DFT code", "energy_above_hull_meV_per_atom": 36, "magnetic_order": "none"}, "notes_on_the_results": {"notes": ["Within 1.5 eV of the Fermi level the density of states, per eV and atom and averaged over about 0.1 eV, is highest (0.55) at the upper end of that range. Within 1.5 eV of the Fermi level it is lowest (0.17) at −0.40 eV."]}, "run_times": {"this_property": ["Our DFT code, r²SCAN single point with density of states (22 atoms, 432 k-points, 2,420-point k-mesh for the density of states): 1.8 min on 16 vCPUs (Intel Xeon)."]}}